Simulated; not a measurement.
{"formula": "BaSO3", "space_group": "Pm", "property": "large polarons", "method": {"name": "r²SCAN, by Fröhlich's model and Feynman's solution of it, from the band masses, the Born charges and the vibrations at Γ", "program": "dft", "known_error": "In our tests on six simple semiconductors and halides, the electrons' coupling lay within 20% of the value that follows from measurements in five (listed by Devreese, arXiv:cond-mat/0004497) and was half of it in CuCl (whose measured phonon we took from memory), and holes, edges of d or f bands and compounds of Pb, Bi or Po weren't tested."}, "notes": ["Masses are in electron masses, at the polar phonons' energy from each band edge, and α is the Fröhlich coupling. The model leaves out short-range forces, which can trap a carrier whatever its α.", "Here k is in the reciprocal vectors of the cell that is given.", "The remaining notes are on the crystal's structure and ground state.", "The gap in r²SCAN is typically 20 to 30% too narrow, by our tests."], "caution": "The crystal's structure or ground state is in some doubt; see the notes after the results.", "values": {"electron_frohlich_coupling": 8.65, "electron_polaron_binding_meV": null, "electron_polaron_mass_m_e": null, "hole_frohlich_coupling": null, "hole_polaron_binding_meV": null, "hole_polaron_mass_m_e": null, "mean_longitudinal_polar_phonon_meV": 39}, "structure": {"cell": {"a": 4.662, "b": 5.49, "c": 6.842, "beta": 107.72}, "sites": [["Ba", "1a", 0, 0, 0], ["Ba", "1b", 0.3023, 0.5, 0.5545], ["S", "1a", 0.7249, 0, 0.4558], ["S", "1b", 0.5004, 0.5, 0.0907], ["O", "1a", 0.3807, 0, 0.4061], ["O", "1b", 0.1924, 0.5, 0.1302], ["O", "2c", 0.4853, 0.279, 0.9504], ["O", "2c", 0.8289, 0.2204, 0.598]], "relaxed_in": "r²SCAN", "starting_structure": "a calculated one from the Alexandria database"}, "ground_state": {"method": "r²SCAN", "program": "dft", "energy_above_hull_meV_per_atom": 100, "magnetic_order": "none"}, "notes_on_the_results": {"notes": ["ε∞ is 2.94 and ε₀ is 8.48, and 1/ε∞ − 1/ε₀, as a mean over directions, is 0.222. The longitudinal polar modes that screen most lie between 22 and 122 meV. One mean stands for them only roughly.", "Electrons, at the zone-boundary point k = (0.5, 0, −0.5): the conductivity mass is 3.1, and α uses ⟨√m⟩² = 3.8. Summed over the polar modes, α is 8.65, and with a mean phonon of 38 meV the length √(ħ/2mω) is 5.1 Å. The polaron is bound by 416 meV, and its mass is 700. With the band's anisotropy, the coupling is taken to add to the polaron's mass as α = 11.48 would in a round band. By direction and band, the masses run from about 1.3 to 11 or more, so one mass stands for them only roughly. The polaron's binding and mass count as no value, since so strongly coupled a carrier may well trap itself and hop, which a large polaron's model doesn't describe.", "Holes, at the zone-boundary point k = (0.5, 0.5, −0.5): the conductivity mass is 2.4, and α uses ⟨√m⟩² = 2.6. Summed over the polar modes, α is 7.05, and with a mean phonon of 39 meV the length √(ħ/2mω) is 6.2 Å. The polaron is bound by 316 meV, and its mass is 56. The polaron's binding and mass are unsure, since so strongly coupled a carrier may well trap itself and hop, which a large polaron's model doesn't describe. None of these numbers for the holes counts as a value, since in r²SCAN another valley at the zone-boundary point k = (0.5, 0.5, 0), or a flat stretch of the band, lies within 0.05 eV of their edge, and the model leaves that out.", "The remaining notes are on the crystal's structure and ground state.", "Another structure of this formula, one from the Materials Project in space group P2_1/m, lies 14 meV per atom below the crystal."]}, "run_times": {"this_property": ["r²SCAN DFPT Γ-point phonons, permittivity and Born charges with their ground state (10 atoms, 60 k-points, further k-points of its own for the field's response): 35 s on 16 vCPUs (Intel Xeon).", "r²SCAN single point with band energies, 5 runs (10 atoms, 60 k-points): from 12 s (bands at 5 k-points) to 35 s (bands at 105 k-points) on 4 vCPUs (Intel Xeon), summing to 1.8 min.", "Together these used 17 vCPU-minutes."]}}